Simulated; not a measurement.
{"formula": "AgAuF5", "space_group": "P-1", "property": "electronic permittivity and Born charges", "method": {"name": "HSE06 perturbation theory, with the ions held, on the structure from r²SCAN, in its magnetic order", "program": "dft", "known_error": "In our tests of HSE06 on 15 magnetic insulators, beside four in which it gave no value or didn't finish, the electronic permittivity was typically 6% from the measured one, and no crystal's mean error was much over 10%, except in two compounds of Eu, whose values were 20 and 51% too high, but no tested crystal had a moment on a 4d or 5d metal."}, "notes": ["The indices and the reflectance, at normal incidence, hold well below the gap and above the vibrations, and the polarisability is by Clausius and Mossotti's relation. A single permittivity is a mean over directions, and the single index and the reflectance follow from the mean electronic permittivity. The principal indices are listed lowest first, and the birefringence is their spread.", "Tensors have x along a and y in the plane of a and b, and a Born tensor is that of the atom at its site's listed position, with a row for each direction of the field. An element's sites are numbered in the structure's order.", "The structure's stability wasn't tested in HSE06.", "The values leave out spin–orbit coupling.", "The remaining notes are on the crystal's structure and ground state.", "The ground state leaves out spin–orbit coupling, which may narrow its gap.", "r²SCAN can choose the wrong magnetic order, or give one to a crystal that really has none."], "caution": "Some of these results are doubtful; see the notes after them.", "structure": {"cell": {"a": 4.031, "b": 4.741, "c": 5.992, "alpha": 92.99, "beta": 100.6, "gamma": 106.64}, "sites": [["Ag", "1a", 0, 0, 0], ["Au", "1g", 0, 0.5, 0.5], ["F", "1d", 0.5, 0, 0], ["F", "2i", 0.1264, 0.4066, 0.8082], ["F", "2i", 0.214, 0.2234, 0.3798]], "relaxed_in": "r²SCAN", "starting_structure": "a calculated one, made by putting other elements into a structure from the Materials Project or the Crystallography Open Database and relaxing it with the learned potential PET-OMat"}, "values": {"electronic_permittivity": 3.48, "refractive_index": 1.86, "principal_refractive_indices": [1.588, 1.772, 2.183], "birefringence": 0.595, "reflectance_below_the_gap": 0.091, "electronic_polarisability_Å3_per_formula_unit": 11.6, "electronic_permittivity_tensor": [[4.72, -0.27, -0.14], [-0.27, 2.64, -0.2], [-0.14, -0.2, 3.07]], "born_charges_e": [{"site": "Ag", "mean": 2.85, "tensor": [[3.86, -0.1, -0.25], [0.03, 2.2, 0.07], [-0.08, -0.28, 2.49]]}, {"site": "Au", "mean": 2.38, "tensor": [[2.2, -0.89, -0.15], [-1.05, 1.89, -0.57], [-0.34, 0.12, 3.04]]}, {"site": "F1", "mean": -1.43, "tensor": [[-3.29, -0.02, 0.01], [0.01, -0.48, -0.07], [-0.02, -0.03, -0.53]]}, {"site": "F2", "mean": -0.96, "tensor": [[-0.37, 0.07, -0.12], [0.08, -0.88, 0.75], [-0.13, 0.56, -1.63]]}, {"site": "F3", "mean": -0.94, "tensor": [[-1.02, 0.44, 0.31], [0.43, -0.93, -0.46], [0.35, -0.46, -0.87]]}]}, "ground_state": {"method": "r²SCAN", "program": "dft", "energy_above_hull_meV_per_atom": 0, "magnetic_order": "antiferromagnetic"}, "notes_on_the_results": {"notes": ["Where the gap without exact exchange is narrow or closed, as it is here, HSE06's electronic permittivity can be far off.", "The remaining notes are on the crystal's structure and ground state.", "Without a U, the gap in r²SCAN of a compound with moments on an open d shell can be several times too narrow."]}, "run_times": {"this_property": ["HSE06 single point (14 atoms, 48 k-points, spin-polarised): 41 s on 16 vCPUs (AMD EPYC).", "HSE06 DFPT permittivity and Born charges with their ground state (14 atoms, 48 k-points, further k-points of its own for the field's response, spin-polarised): 11 min on 32 vCPUs (AMD EPYC).", "Together these used 6.1 vCPU-hours."]}}